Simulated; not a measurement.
{"formula": "LaCo2Ga2", "space_group": "I4/mmm", "property": "electric field gradients and quadrupole couplings", "method": {"name": "r²SCAN", "program": "dft", "known_error": "In our tests on 74 crystals, none a known magnet or with a U, 83 quadrupole couplings lay typically 10% from the measured ones, but small ones can be far off, and in four salts with nearly degenerate d orbitals Fe's Mössbauer splittings were mostly 1.6 to 3 times too large."}, "notes": ["The gradients are for atoms at rest. Vzz is the tensor's principal value of largest size. A coupling is the size of eQVzz/h, for the isotope's tabulated quadrupole moment Q (Stone, IAEA, INDC(NDS)-0833, 2021).", "The gradients are those of the magnetic state, whose order, uneven filling of the orbitals or slight distortion can give a site a gradient or an asymmetry that the structure's symmetry forbids. Where it makes a site's atoms differ, the largest is given. An NQR line leaves out the hyperfine field of that order, which would split it.", "The remaining notes are on the crystal's structure and ground state.", "r²SCAN puts the magnetic metals Cr, Fe and Co too low in energy beside many of their compounds, so one that has been made can seem unstable, most of all where that element is among its competing phases.", "r²SCAN can give a metal moments that are too large, or that the real one lacks, and can choose the wrong order."], "caution": "Some of these results are doubtful; see the notes after them.", "structure": {"cell": {"a": 4.243, "c": 9.888}, "sites": [["La", "2a", 0, 0, 0], ["Co", "4d", 0, 0.5, 0.25], ["Ga", "4e", 0, 0, 0.3607]], "relaxed_in": "r²SCAN", "starting_structure": "a calculated one from the Alexandria database"}, "values": {"sites": {"La": {"Vzz_1e21_V_per_m2": -11.4, "asymmetry": 0.0, "isotope": "139La", "quadrupole_coupling_size_MHz": 57.0, "highest_NQR_line_MHz": 12.2}, "Co": {"Vzz_1e21_V_per_m2": 0.75, "asymmetry": 0.0, "isotope": "59Co", "quadrupole_coupling_size_MHz": 7.62, "highest_NQR_line_MHz": 1.63}, "Ga": {"Vzz_1e21_V_per_m2": 4.42, "asymmetry": 0.0, "Vzz_axis": "along c", "isotope": "69Ga", "quadrupole_coupling_size_MHz": 18.3, "highest_NQR_line_MHz": 9.14}}}, "ground_state": {"method": "r²SCAN", "program": "dft", "energy_above_hull_meV_per_atom": 145, "magnetic_order": "antiferromagnetic"}, "notes_on_the_results": {"notes": ["By Löwdin's projections, Ga's p orbital along the axis of Vzz holds 0.81 electrons, and the two across it 0.86 each on average. These counts move charge from anions to cations, so they compare only between sites with like neighbours, and to about 0.03 electron. In our tests an imbalance of under 0.2 electron followed the gradient poorly.", "At La and Co, a coarser mesh of k-points may change the gradient by up to a quarter, or by 0.04 × 10²¹ V/m² where it is small."]}, "run_times": {"this_property": ["r²SCAN single point with electric field gradients (5 atoms, 4,500 k-points, spin-polarised): 65 s on 16 vCPUs (AMD EPYC).", "r²SCAN single point with electric field gradients (5 atoms, 2,025 k-points, spin-polarised): 2.1 min on 4 vCPUs (AMD EPYC).", "r²SCAN single point (5 atoms, 972 k-points, spin-polarised): 59 s on 4 vCPUs (AMD EPYC).", "Together these used 30 vCPU-minutes."]}}